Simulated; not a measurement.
{"formula": "MgPd14Sb", "space_group": "P4/mmm", "property": "optical response and colour of a metal", "method": {"name": "r²SCAN", "program": "dft", "known_error": "In our tests on 21 metals, its reflectance near 633 nm missed the measured one by 4 percentage points in the median, but by 19 to 28 in copper, TiN and AuAl₂, and in an earlier test by 38 in VN."}, "notes": ["The spectrum is that of independent particles, without local fields or spin–orbit coupling. The free electrons' damping isn't calculated, but taken as 0.1 eV. The transitions between bands are smeared by 0.1 eV, and their lifetimes, which would smooth peaks and dips, are left out.", "A reflectance is a flat surface's at normal incidence, and the colour is that of its mirror reflection in daylight. They and ε are means over polarisations. The film is free-standing and has that mean ε, and the sunlight is AM1.5G. The sphere is far smaller than the wavelength, and a value for a range is a mean over photon energy.", "The lowest plasmon is taken as the first energy at which ε₁ rises through zero with an ε₂ under 2, or under 5 if that zero is sharp."], "values": {"unscreened_plasma_energy_of_free_electrons_eV": 3.89, "least_unscreened_plasma_energy_over_polarisations_eV": 3.57, "polarisation_of_plasmon_and_onset": "across c", "lowest_plasmon_eV": null, "interband_onset_eV": null, "reflectance_percent": {"450 nm": 59, "550 nm": 64, "633 nm": 67, "650 nm": 68}, "permittivity_at_633_nm": {"ε1": -12, "ε2": 20}, "interband_ε2": {"0.5 eV": 116, "0.75 eV": 67, "1 eV": 48, "1.25 eV": 36, "1.5 eV": 27, "2 eV": 19, "3 eV": 10, "5 eV": 5.3}, "plasmonic_quality_−ε1/ε2_at_633_nm": 0.61, "colour_CIELAB": {"L*": 84, "a*": 0, "b*": 4, "C*": 4}, "sunlight_absorbed_by_an_opaque_piece_percent": 31, "daylight_through_a_10_nm_film_percent": 24, "width_of_hyperbolic_range_eV": 0.0, "absorption_of_a_small_sphere_in_water_um2_per_um3": {"400 to 700 nm": 18, "700 to 1350 nm": 3.8}, "mean_interband_ε2_from_800_to_2500_nm": 53}, "structure": {"cell": {"a": 5.603, "c": 7.775}, "sites": [["Mg", "1a", 0, 0, 0], ["Pd", "1b", 0, 0, 0.5], ["Pd", "1d", 0.5, 0.5, 0.5], ["Pd", "2e", 0, 0.5, 0.5], ["Pd", "2f", 0, 0.5, 0], ["Pd", "8r", 0.2496, 0.2496, 0.2495], ["Sb", "1c", 0.5, 0.5, 0]], "relaxed_in": "r²SCAN", "starting_structure": "a calculated one from the Alexandria database"}, "ground_state": {"method": "r²SCAN", "program": "dft", "energy_above_hull_meV_per_atom": 13, "magnetic_order": "none"}, "notes_on_the_results": {"notes": ["The free electrons' plasma energy is 3.89 eV (4.0 across c and 3.6 along c). The plasmon is given for light polarised across c, where the crystal conducts best. That polarisation's ε₁ first rises through zero at 7.29 eV, but with an ε₂ of 2.8 that is too damped to count as a plasmon. With such a loss a zero counts only if its width is under a fifth of its energy, and this one's width is more than that energy. That polarisation has no plasmon up to 24 eV.", "For light polarised across c, the ε₂ of the transitions between bands is already over 1 at 0.3 eV, the lowest energy that is looked at, so no onset is given.", "The absorption of a small sphere of it in water has no strong, clear peak between 0.5 and 5 eV, but rises to 92 μm² per μm³ by 5 eV. The sphere's plasmon needs ε₁ near −3.5 and a small ε₂."]}, "run_times": {"this_property": ["r²SCAN single point with independent-particle optics (16 atoms, 256 k-points, 286 bands, k·p interpolation between the k-points): 5.0 min on 4 vCPUs (Intel Xeon)."]}}